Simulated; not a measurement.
{"formula": "Ni2MnSnO6", "space_group": "R3", "property": "dielectric response", "method": {"name": "r²SCAN+U (U = 2.4 eV on Ni and 1.7 eV on Mn) finite displacements for the vibrations and the Born charges, by forces and Berry phases, and HSE06 perturbation theory for the electronic permittivity, at 0 K, in its magnetic order", "program": "dft", "known_error": "In our tests of this method on magnetic insulators in which HSE06 gave a value, most of them with a U, the electronic permittivity was typically 5% from the measured one (12 crystals, whose mean errors reached 10%), and the static one typically 7% (15, many measured at room temperature, whose mean errors reached 21%)."}, "notes": ["Perturbation theory here doesn't take r²SCAN with spin, so the electronic permittivity is HSE06's, on the same structure.", "The indices and the reflectance, at normal incidence, hold well below the gap and above the vibrations, and the polarisability is by Clausius and Mossotti's relation. A single permittivity is a mean over directions, and the single index and the reflectance follow from the mean electronic permittivity. The principal indices are listed lowest first, and the birefringence is their spread.", "Tensors have x along a and y in the plane of a and b, and a Born tensor is that of the atom at its site's listed position, with a row for each direction of the field. An element's sites are numbered in the structure's order.", "The listed frequencies are harmonic, at Γ and transverse, with each degenerate set given once. Stability away from Γ wasn't calculated.", "The static permittivity is for a cell that keeps its shape, so it leaves out any part from a piezoelectric strain.", "The values leave out spin–orbit coupling.", "The remaining notes are on the crystal's structure and ground state.", "In our tests on oxides, the gap in r²SCAN with a U missed measured ones by 0.5 eV on average, and was about as often too wide as too narrow.", "r²SCAN+U can choose the wrong magnetic order, or give one to a crystal that really has none."], "caution": "Some of these results are doubtful; see the notes after them.", "values": {"static_permittivity": 12.7, "electronic_permittivity": 5.66, "ionic_permittivity": 7.07, "refractive_index": 2.38, "principal_refractive_indices": [2.373, 2.373, 2.39], "birefringence": 0.017, "reflectance_below_the_gap": 0.167, "electronic_polarisability_Å3_per_formula_unit": 14.8, "static_permittivity_tensor": [[11.9, 0, 0], [0, 11.9, 0], [0, 0, 14.3]], "electronic_permittivity_tensor": [[5.63, 0, 0], [0, 5.63, 0], [0, 0, 5.71]], "born_charges_e": [{"site": "Ni1", "mean": 1.98, "tensor": [[2.23, 0.07, 0], [-0.07, 2.23, 0], [0, 0, 1.46]]}, {"site": "Ni2", "mean": 1.92, "tensor": [[1.75, -0.08, 0], [0.08, 1.75, 0], [0, 0, 2.25]]}, {"site": "Mn", "mean": 4.15, "tensor": [[4.06, -0.58, 0], [0.58, 4.06, 0], [0, 0, 4.34]]}, {"site": "Sn", "mean": 4.9, "tensor": [[4.76, 1.01, 0], [-1.01, 4.76, 0], [0, 0, 5.18]]}, {"site": "O1", "mean": -2.17, "tensor": [[-2.2, 0.45, -0.5], [0.63, -2.14, 0.84], [-0.55, 0.93, -2.16]]}, {"site": "O2", "mean": -2.15, "tensor": [[-1.69, -0.36, 0.04], [-0.26, -2.5, -0.79], [0.2, -0.82, -2.25]]}], "infrared_active_frequencies_cm-1": [180, 216, 238, 244, 296, 308, 323, 367, 385, 420, 457, 461, 491, 544, 548, 567, 633, 690], "permittivity_that_each_adds": [0.15, 0.34, 0.11, 0.13, 0.33, 1.31, 0.39, 0.11, 0.17, 0.11, 0.87, 0.41, 1.39, 0.34, 0.32, 0.29, 0.27, 0.01], "other_optical_frequencies_cm-1": [], "highest_polar_longitudinal_frequency_cm-1": 709}, "structure": {"cell": {"a": 5.086, "c": 13.675}, "sites": [["Ni", "3a", 0, 0, 0], ["Ni", "3a", 0, 0, 0.4973], ["Mn", "3a", 0, 0, 0.699], ["Sn", "3a", 0, 0, 0.204], ["O", "9b", 0.0331, 0.6931, 0.7674], ["O", "9b", 0.0436, 0.3721, 0.2722]], "relaxed_in": "r²SCAN+U (U = 2.4 eV on Ni and 1.7 eV on Mn)", "starting_structure": "a calculated one from the Alexandria database"}, "ground_state": {"method": "r²SCAN+U", "program": "dft", "energy_above_hull_meV_per_atom": 64, "magnetic_order": "ferrimagnetic"}, "notes_on_the_results": {"notes": ["Of the 7.07 that the ions add to the mean permittivity, 1.39 comes from the vibration at 491 cm⁻¹ (kinetic energy 88% O), 1.31 from that at 308 cm⁻¹ (54% O, 30% Ni and 11% Sn) and 0.87 from that at 457 cm⁻¹ (85% O and 11% Mn). The lowest vibration that adds 0.1 or more is at 180 cm⁻¹ (55% Ni and 34% Sn), and adds 0.15. The polar vibrations' mean frequency, weighted by what each adds and taken over inverse squares, is 356 cm⁻¹.", "The lowest optical vibration's kinetic energy is 55% Ni and 34% Sn, and the highest one's 100% O.", "Where the gap without exact exchange is narrow or closed, as it is here, HSE06's electronic permittivity can be far off.", "For comparison, the crystal was relaxed again and calculated wholly in PBEsol, with a U of 3.9 eV on Mn and 6.2 eV on Ni. Its volume there is 0.4% larger. Its gap on the k-mesh is then 1.25 eV. That gives a mean electronic permittivity of 7.03 and a static one of 14.0, with the lowest vibration at 174 cm⁻¹. That relaxation, and any run in PBEsol with phonons or Berry phases, count in this record's times, but not in its values."]}, "run_times": {"this_property": ["r²SCAN+U finite-difference Γ-point phonons with their ground state (10 atoms, 162 k-points, spin-polarised): 3.2 min on 16 vCPUs (Intel Xeon).", "r²SCAN+U single point with Berry-phase polarisation (10 atoms, 6×6×6 k-mesh, spin-polarised): 26 s on 4 vCPUs (Intel Xeon).", "r²SCAN+U single point with Berry-phase polarisation, 20 runs (10 atoms, 6×6×6 k-mesh, spin-polarised): 8 to 69 s each on 16 vCPUs, summing to 7.4 min.", "HSE06 single point (10 atoms, 50 k-points, spin-polarised): 9 s on 16 vCPUs (AMD EPYC).", "HSE06 DFPT permittivity and Born charges with their ground state (10 atoms, 50 k-points, further k-points of its own for the field's response, spin-polarised): 3.1 min on 16 vCPUs (Intel Xeon).", "PBEsol+U single point, 2 runs (10 atoms, spin-polarised): 9 s (98 k-points) and 18 s (432 k-points) on 4 vCPUs (AMD EPYC).", "PBEsol+U relaxation (10 atoms, 98 k-points, spin-polarised, 6 steps): 15 s on 4 vCPUs (AMD EPYC).", "PBEsol+U single point with band energies (10 atoms, 432 k-points, bands at 92 k-points, spin-polarised): 11 s on 16 vCPUs (AMD EPYC).", "PBEsol+U single point with band energies, 2 runs (10 atoms, 432 k-points, spin-polarised): 25 s (bands at 45 k-points) and 27 s (bands at 68 k-points) on 4 vCPUs (AMD EPYC).", "PBEsol+U DFPT Γ-point phonons, permittivity and Born charges with their ground state (10 atoms, 6×6×6 k-mesh, further k-points of its own for the field's response, spin-polarised): 1.7 min on 16 vCPUs (Intel Xeon).", "Together these used 4.3 vCPU-hours."]}}